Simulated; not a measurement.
{"formula": "Cu2MgGeSe4", "space_group": "I-42m", "property": "large polarons", "method": {"name": "r²SCAN, by Fröhlich's model and Feynman's solution of it, from the band masses, the Born charges and the vibrations at Γ", "program": "dft", "known_error": "In our tests on six simple semiconductors and halides, the electrons' coupling lay within 20% of the value that follows from measurements in five (listed by Devreese, arXiv:cond-mat/0004497) and was half of it in CuCl (whose measured phonon we took from memory), and holes, edges of d or f bands and compounds of Pb, Bi or Po weren't tested."}, "notes": ["Spin–orbit coupling is left out. Where an edge is made of the levels of Se, other than s levels, it can change that carrier's mass severalfold, and the other values change with the mass.", "Masses are in electron masses, at the polar phonons' energy from each band edge, and α is the Fröhlich coupling. The model leaves out short-range forces, which can trap a carrier whatever its α.", "The remaining notes are on the crystal's structure and ground state.", "r²SCAN puts Cu's and Ag's filled d levels too high, so such a compound's gap is typically 0.6 to 1.1 eV too narrow, and can close."], "caution": "Some of these results are doubtful; see the notes after them.", "structure": {"cell": {"a": 5.72, "c": 11.06}, "sites": [["Cu", "4d", 0, 0.5, 0.25], ["Mg", "2a", 0, 0, 0], ["Ge", "2b", 0, 0, 0.5], ["Se", "8i", 0.2357, 0.2357, 0.3678]], "relaxed_in": "r²SCAN", "starting_structure": "a calculated one, made by putting other elements into a structure from the Materials Project or the Crystallography Open Database and relaxing it with the learned potential PET-OMat"}, "values": {"electron_frohlich_coupling": 0.123, "electron_polaron_binding_meV": 4.0, "electron_polaron_mass_m_e": 0.11, "hole_frohlich_coupling": 0.301, "hole_polaron_binding_meV": 9.9, "hole_polaron_mass_m_e": 0.72, "mean_longitudinal_polar_phonon_meV": 33}, "ground_state": {"method": "r²SCAN", "program": "dft", "energy_above_hull_meV_per_atom": 18, "magnetic_order": "none"}, "notes_on_the_results": {"notes": ["ε∞ is 9.51 and ε₀ is 11.6, and 1/ε∞ − 1/ε₀, as a mean over directions, is 0.0189. The longitudinal polar modes that screen most lie between 24 and 37 meV.", "Electrons, at Γ: the conductivity mass is 0.11, and α uses ⟨√m⟩² = 0.10. Summed over the polar modes, α is 0.12, and with a mean phonon of 33 meV the length √(ħ/2mω) is 34.1 Å. The polaron is bound by 4.0 meV, and its mass is 0.11.", "Holes, at Γ: the conductivity mass is 0.68, and α uses ⟨√m⟩² = 0.61, over 2 bands. Summed over the polar modes, α is 0.30, and with a mean phonon of 33 meV the length √(ħ/2mω) is 13.8 Å. The polaron is bound by 9.9 meV, and its mass is 0.72. With the band's anisotropy, the coupling adds to the polaron's mass, to first order, as α = 0.34 would in a round band. By direction and band, the masses run from about 0.10 to 3.3 or more, so one mass stands for them only roughly.", "Each band within 0.12 eV of an edge is calculated out to 0.4 Å⁻¹ from it, and interpolated smoothly between the calculated directions. The conductivity mass is from the carriers' mean squared speed in those bands, by Boltzmann's weights. Their kT is set to two fifths of the phonons' energy, so that a parabolic band's current would be carried at that energy.", "For the coupling and the range of masses, a band is taken as a parabola in each direction, which understates α and the polaron's mass where it flattens further out. Where it doesn't reach the phonons' energy, the parabola is fitted where it comes nearest to that, and is rough. In the coupling, a split-off band counts by its Boltzmann factor at 300 K, or is left out if it's over 0.04 eV away and flat in some direction. A polaron's mass is the conductivity mass times the factor that Feynman's whole solution gives for the ellipsoid that best fits its band.", "With so narrow a calculated gap, ε∞ and a light band's mass can be far off, and the polarons' values with them."]}, "run_times": {"this_property": ["r²SCAN DFPT Γ-point phonons, permittivity and Born charges with their ground state (8 atoms, 200 k-points, further k-points of its own for the field's response): 68 s on 16 vCPUs (AMD EPYC).", "r²SCAN single point with band energies (8 atoms, 147 k-points, bands at 49 k-points): 16 s on 4 vCPUs (AMD EPYC).", "Together these used 19 vCPU-minutes."]}}